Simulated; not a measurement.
{"formula": "Ca2HfWO6", "space_group": "P2_1/c", "property": "relaxed structure and formation energy", "method": {"name": "r²SCAN+U (U = 3 eV on W)", "program": "dft", "known_error": "On oxides and halides with a U in our tests, it missed measured formation enthalpies by 0.03 eV per atom and volumes by 1% on average. Its competing phases and elements may have used any of our builds. Put on one zero, their energies agreed within 0.13 meV per atom in nine of ten, but about one magnetic run in fifty ended in another state."}, "notes": ["A learned potential took the relaxation's first steps, and DFT finished it. No distortion of lower symmetry was looked for, except any that an order of spins or orbitals brings, so the crystal may be unstable against one.", "The values with spin–orbit coupling rest on a further run, with no atom moved and the spins started along c. All the others leave it out.", "The hull is built from a list of measured and predicted phases of these elements, in the same method. Most of those were relaxed by a learned potential and then loosely by DFT, which in a few left the potential's cell as it was.", "The energies of the metals with a U, and of O₂, F₂ and Cl₂, each have a shift that is fitted to measured formation enthalpies.", "A label such as O1 counts that element's sites, in the structure's order.", "The formation energy is relative to fcc Ca, hcp Hf, W's fitted energy and O₂'s fitted energy.", "Our list of phases has no other structure of this formula, so none was compared.", "Its gap is called direct or indirect in the zone of the magnetic cell, which is twice as large as the crystal's primitive cell and folds its bands.", "The formation energy isn't corrected for spin–orbit coupling.", "The gap in r²SCAN+U may be too narrow, but a U on Mo or W can also open a gap in a crystal that is really a metal.", "The magnetic orders were compared without spin–orbit coupling, which is strong on W, and can change which is lowest.", "r²SCAN+U can choose the wrong magnetic order, or give one to a crystal that really has none."], "caution": "Some of these results are doubtful; see the notes after them.", "structure": {"cell": {"a": 5.537, "b": 5.702, "c": 9.626, "beta": 125.27}, "sites": [["Ca", "4e", 0.2655, 0.052, 0.7494], ["Hf", "2a", 0, 0, 0], ["W", "2d", 0.5, 0, 0.5], ["O", "4e", 0.1525, 0.034, 0.2538], ["O", "4e", 0.2538, 0.7062, 0.056], ["O", "4e", 0.3555, 0.2084, 0.0524]], "relaxed_in": "r²SCAN+U (U = 3 eV on W)", "before_relaxation": {"source": "a guess, made by putting other elements into a known structure and scaling its cell", "space_group": "P2_1/c", "cell": {"a": 5.602, "b": 5.719, "c": 9.759, "beta": 124.84}, "sites": [["Ca", "4e", 0.2609, 0.0503, 0.7495], ["Hf", "2a", 0, 0, 0], ["W", "2d", 0.5, 0, 0.5], ["O", "4e", 0.1548, 0.0236, 0.2447], ["O", "4e", 0.2395, 0.7117, 0.0454], ["O", "4e", 0.3405, 0.2027, 0.0463]]}}, "values": {"formation_energy_eV_per_atom": -3.166, "energy_above_hull_meV_per_atom": 60, "band_gap_eV": 1.73, "gap_is_direct": false, "least_direct_gap_eV": 1.83, "density_g_per_cm3": 7.21, "volume_Å3_per_atom": 12.4, "magnetic_order": "antiferromagnetic", "kind_of_order_is_decided_in_this_method": true, "net_moment_μB_per_formula_unit": 0.0, "band_gap_with_spin_orbit_eV": 1.68, "dimensions_of_bonding": 3, "is_polar": false, "nearest_neighbours_Å": {"W–O": 2.02, "Hf–O": 2.05, "Ca–O": 2.34}, "neighbours": {"Ca": "8 O at 2.34 to 2.81 Å [1 more O at 3.28 Å]", "Hf": "6 O (2 at 2.05, 2 at 2.08 and 2 at 2.10 Å) [HfO₆ octahedron]", "W": "6 O (2 at 2.02, 2 at 2.03 and 2 at 2.09 Å) [WO₆ octahedron]", "O1": "1 W at 2.02 Å, 1 Hf at 2.08 Å (W–O–Hf 146°) and 2 Ca at 2.35 and 2.45 Å", "O2": "1 Hf at 2.05 Å, 1 W at 2.09 Å (Hf–O–W 147°) and 3 Ca (1 at 2.34, 1 at 2.60 and 1 at 2.81 Å)", "O3": "1 W at 2.03 Å, 1 Hf at 2.10 Å (W–O–Hf 149°) and 3 Ca (1 at 2.37, 1 at 2.61 and 1 at 2.81 Å)"}, "shortest_distances_of_other_pairs_Å": {"Ca–Hf": 3.22, "Ca–W": 3.23, "Ca–Ca": 3.85, "Hf–W": 3.93}, "lowest_mixture_of_other_formulas": [{"formula": "CaHfO3", "space_group": "Pnma", "share_of_atoms": 0.5, "formation_energy_eV_per_atom": -3.742, "structure_is_from": "the Materials Project"}, {"formula": "CaWO4", "space_group": "I4_1/a", "share_of_atoms": 0.3, "formation_energy_eV_per_atom": -2.815, "structure_is_from": "the Materials Project"}, {"formula": "Ca3WO6", "space_group": "R-3", "share_of_atoms": 0.167, "formation_energy_eV_per_atom": -3.064, "structure_is_from": "the Materials Project"}, {"formula": "W", "share_of_atoms": 0.033}], "energy_above_that_mixture_meV_per_atom": 60}, "notes_on_the_results": {"notes": ["Through its 8 O, Ca shares faces with 1 Hf and 1 W, edges with 4 Ca, 2 Hf and 2 W, and corners with 6 Ca, 1 Hf and 1 W. Through its 6 O, Hf shares faces with 2 Ca, edges with 4 Ca, and corners with 2 Ca and 6 W. Through its 6 O, W shares faces with 2 Ca, edges with 4 Ca, and corners with 2 Ca and 6 Hf.", "The Ca₃WO₆ in the mixture lies 8 meV per atom below a measured form, which is in space group P2_1/c (COD 1563081).", "The lowest calculated mixture of competing phases rests on the fitted energy of W, with which that metal's compounds are usually off by 0.1 eV for each of its atoms, and seldom by over 0.3. Alloys and other metal-rich compounds of W are left out in r²SCAN+U, and one of them might lower the mixture.", "Occupations of the d shells' natural orbitals, out of 1 for each spin, with U = 3 eV on W: W, majority 0.98, 0.97, 0.34, 0.31, 0.24 and minority 0.32, 0.30, 0.20, 0.17, 0.16.", "The electrons with a U may settle in several states, and this is the lowest that a search found in this cell."]}, "run_times": {"relaxation_and_ground_state": ["The learned potential PET-MAD, first guess at the structure, which DFT may not use (20 atoms): 21 s on 4 vCPUs (AMD EPYC).", "r²SCAN+U single point, 5 runs (20 atoms): from 13 s (36 k-points, light settings) to 32 s (36 k-points, spin-polarised) on 4 vCPUs (AMD EPYC), summing to 1.9 min.", "r²SCAN+U single point, 13 runs (spin-polarised): from 13 s (20 atoms, 36 k-points, light settings) to 2.7 min (40 atoms, 96 k-points) on 16 vCPUs (AMD EPYC), summing to 9.7 min.", "r²SCAN+U search for the lowest filling of the orbitals, 2 runs (spin-polarised, light settings): 1.9 min (40 atoms, 6 k-points) and 4.5 min (20 atoms, 12 k-points) on 4 vCPUs (AMD EPYC).", "r²SCAN+U relaxation (20 atoms, 36 k-points, spin-polarised, 9 steps): 27 s on 16 vCPUs (AMD EPYC).", "r²SCAN+U single point with band energies, 4 runs (40 atoms, spin-polarised): from 48 s (12 k-points, bands at 14 k-points) to 4.3 min (96 k-points, bands at 75 k-points) on 16 vCPUs (AMD EPYC), summing to 12 min.", "r²SCAN+U+SOC single point with band energies (40 atoms, 12 k-points, bands at 14 k-points): 11 min on 16 vCPUs (AMD EPYC).", "Together these used 9.4 vCPU-hours."]}}